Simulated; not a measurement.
{"formula": "Fe2TaSi", "space_group": "Cmcm", "property": "relaxed structure and formation energy", "method": {"name": "r²SCAN", "program": "dft", "known_error": "On magnetic metals in our tests, it missed measured formation enthalpies by 0.08 eV per atom and volumes by 2% on average. Its competing phases and elements may have used any of our builds. Put on one zero, their energies agreed within 0.13 meV per atom in nine of ten, but about one magnetic run in fifty ended in another state."}, "notes": ["A learned potential took the relaxation's first steps, and DFT finished it. No distortion of lower symmetry was looked for, except any that an order of spins or orbitals brings, so the crystal may be unstable against one.", "The values with spin–orbit coupling rest on a further run, with no atom moved and the spins started along c. All the others leave it out.", "The hull is built from a list of measured and predicted phases of these elements, in the same method. Most of those were relaxed by a learned potential and then loosely by DFT, which in a few left the potential's cell as it was.", "In our tests the cohesive energies of 22 transition metals missed by 0.4 eV per atom on average, and a compound carries its elements' errors in proportion.", "The states at the Fermi level are averaged over about 0.1 eV.", "r²SCAN puts the magnetic metals Cr, Fe and Co too low in energy beside many of their compounds, so one that has been made can seem unstable, most of all where that element is among its competing phases. In our tests, the formation energies of CoSb, Co₂P, Zr₂Co, HfCo₂, FeGe, FeSi and Cr₃Si lay about 0.1 to 0.2 eV per atom above measured ones, but those of Pt's alloys with Cr or Fe (CrPt₃, FePt, FePt₃ and Fe₃Pt) lay about as far below.", "r²SCAN can give a metal moments that are too large, or that the real one lacks, and can choose the wrong order."], "values": {"formation_energy_eV_per_atom": -0.315, "energy_above_hull_meV_per_atom": 84, "cohesive_energy_eV_per_atom": 5.8, "band_gap_eV": 0.0, "states_at_fermi_level_per_eV_per_atom": 0.63, "unenhanced_sommerfeld_coefficient_mJ_per_K2_per_mol_of_atoms": 1.49, "density_g_per_cm3": 10.18, "volume_Å3_per_atom": 13.08, "magnetic_order": "antiferromagnetic", "kind_of_order_is_decided_in_this_method": true, "net_moment_μB_per_formula_unit": 0.0, "formation_energy_with_spin_orbit_eV_per_atom": -0.315, "band_gap_with_spin_orbit_eV": 0.0, "states_at_fermi_level_with_spin_orbit_per_eV_per_atom": 0.63, "dimensions_of_bonding": 3, "is_polar": false, "nearest_neighbours_Å": {"Fe–Si": 2.31, "Ta–Si": 2.63}, "neighbours": {"Fe": "3 Si (2 at 2.31 and 1 at 2.35 Å), 4 Fe (2 at 2.70, 1 at 2.72 and 1 at 2.80 Å) and 5 Ta (2 at 2.74, 2 at 2.77 and 1 at 3.28 Å) [2 more Fe at 3.24 Å]", "Ta": "3 Si (1 at 2.63 and 2 at 2.64 Å), 10 Fe (4 at 2.74, 4 at 2.77 and 2 at 3.28 Å) and 4 Ta (2 at 3.24 and 2 at 3.54 Å)", "Si": "6 Fe (4 at 2.31 and 2 at 2.35 Å) and 3 Ta (1 at 2.63 and 2 at 2.64 Å)"}, "shortest_distances_of_other_pairs_Å": {"Si–Si": 3.24}, "lowest_mixture_of_other_formulas": [{"formula": "TaFeSi", "space_group": "Pnma", "share_of_atoms": 0.614, "formation_energy_eV_per_atom": -0.527, "structure_is_from": "the Materials Project"}, {"formula": "Fe10Si", "space_group": "C2/m", "share_of_atoms": 0.25, "formation_energy_eV_per_atom": -0.097, "structure_is_by_analogy": true}, {"formula": "Ta2Fe3Si", "space_group": "P6_3/mmc", "share_of_atoms": 0.136, "formation_energy_eV_per_atom": -0.372, "structure_is_by_analogy": true}], "energy_above_that_mixture_meV_per_atom": 84}, "structure": {"cell": {"a": 3.236, "b": 9.43, "c": 6.858}, "sites": [["Fe", "8f", 0, 0.1403, 0.0459], ["Ta", "4c", 0, 0.4543, 0.25], ["Si", "4c", 0, 0.7332, 0.25]], "relaxed_in": "r²SCAN", "before_relaxation": {"source": "a calculated one from the Alexandria database", "space_group": "Cmcm", "cell": {"a": 3.247, "b": 9.407, "c": 6.73}, "sites": [["Fe", "8f", 0, 0.136, 0.0468], ["Ta", "4c", 0, 0.451, 0.25], ["Si", "4c", 0, 0.7312, 0.25]]}}, "notes_on_the_results": {"notes": ["The formation energy is relative to ferromagnetic bcc Fe, bcc Ta and diamond Si.", "Another structure of this formula, one built by analogy with a form of Fe₂VSi, in space group Fm-3m, lies 23 meV per atom above the crystal."]}, "run_times": {"relaxation_and_ground_state": ["The learned potential PET-OMat, first guess at the structure, which DFT may not use (8 atoms): 16 s on 4 vCPUs (AMD EPYC).", "r²SCAN single point, 15 runs: from 11 s (8 atoms, 288 k-points, light settings) to 40 s (16 atoms, 144 k-points, spin-polarised, light settings) on 4 vCPUs (Intel Xeon), summing to 6.1 min.", "r²SCAN single point, 7 runs (spin-polarised): from 6 s (16 atoms, 144 k-points, light settings) to 36 s (16 atoms, 440 k-points) on 16 vCPUs, summing to 94 s.", "r²SCAN relaxation, 3 runs (spin-polarised): from 11 s (8 atoms, 400 k-points, 10 steps) to 14 s (16 atoms, 192 k-points, 6 steps) on 16 vCPUs (AMD EPYC), summing to 37 s.", "r²SCAN single point with band energies (16 atoms, 440 k-points, bands at 210 k-points, spin-polarised): 47 s on 16 vCPUs (Intel Xeon).", "r²SCAN single point with density of states (16 atoms, 108 k-points, 864-point k-mesh for the density of states, spin-polarised): 27 s on 16 vCPUs (Intel Xeon).", "r²SCAN+SOC single point with density of states (16 atoms, 108 k-points, 864-point k-mesh for the density of states): 65 s on 16 vCPUs (AMD EPYC).", "Together these used 97 vCPU-minutes."]}}